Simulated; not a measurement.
{"material": "amorphous Sb₃₃Ge₂₇Te₄₀", "family": "selector and phase-change alloys", "design": {"base": "Ge", "second": "Te", "second_percent": 40, "third": "Sb", "third_percent": 33, "fourth": null, "fourth_percent": 0}, "nominal_atomic_percent": {"Ge": 27.0, "Sb": 33.0, "Te": 40.0}, "method": "One cell of this glass, which learned potentials quenched from the melt and DFT then relaxed. One cell's values scatter about the glass's. The melts were cooled under a load, which was chosen to bring six trial glasses near their measured densities. So fast a quench leaves more disorder than a real glass has, and the composition may really crystallise or unmix. VASP then calculated the cells in r²SCAN+rVV10 at one k-point, without spin. A learned potential proposes how the ions follow a strain or a field, and directions in which it slides are pinned. That can leave one cell's modulus a fifth too high. The moduli are Voigt's averages, an upper bound. Neighbours are counted within 0.4 Å of the sum of their covalent radii but not across four-membered rings, and their means are over the atoms. The mean bond length averages each kind of bond's median. The formation energy is from the elements' crystals and molecules, with no correction. The electrons' responses are plain r²SCAN's. The spectrum is of independent electrons on a finer mesh, with the empty bands raised by HSE06's shift. Tauc's line is fitted where α is 100,000 to 400,000 per cm. The index is at 1550 nm, from that spectrum alone. The index leaves out the defects' absorption, below the Tauc gap or under 0.25 eV in r²SCAN. A nearly gapless cell's index can be a fifth from the others'.", "check_against_measurements": {"summary": "Against measurements on chalcogenide films and glasses, this method's mean error, and its root-mean-square error in a change, were: density 3% low and 4% (32 cases, and 1 with no value); Young's modulus 14% low and 20% (32 cases); index 7% high and 11% (18 cases); dielectric constant κ 4% high and 24% (8 cases, and 2 with no value); Tauc gap 22% low and 29% (27 cases). Over amorphous materials of all sorts, they were 1% high and 2% for 50 bond lengths, and 1% high and 13% for 53 coordination numbers. Between like materials the Tauc gap did no better than predicting no change. There were too few cases to judge dielectric constant κ. No formation energy or thermal conductivity was compared.", "properties": {"density": {"bar": "met", "least_change_taken_as_resolved": "10%"}, "Young's modulus": {"bar": "missed, with an error in a change of 20%, against a bar of 13% and 44% for predicting no change", "least_change_taken_as_resolved": "22%"}, "refractive index": {"bar": "missed, with an error in a change of 11%, against a bar of 3.5% and 22% for predicting no change", "least_change_taken_as_resolved": "13%"}, "mean bond length": {"bar": "missed, with an error in a change of 2.7% among films, against a bar of 2% and 22% for predicting no change", "least_change_taken_as_resolved": "4%"}, "mean coordination number": {"bar": "missed, with an error in a change of 13% (15% among films), against a bar of 10% and 69% for predicting no change", "least_change_taken_as_resolved": "17%"}}, "failed": {"Tauc gap, between like materials": "an error in a change of 29%, against a bar of 9% and 24% for predicting no change"}}, "atoms_in_the_cell": {"Ge": 28, "Sb": 34, "Te": 41}, "density_g_per_cm3": 5.697, "youngs_modulus_gpa": 27.999, "mean_coordination": 3.029, "mean_bond_length_angstrom": 2.764, "formation_energy_ev_per_atom": 0.072, "bulk_modulus_gpa": 22.018, "shear_modulus_gpa": 10.868, "failures": [], "structure_from_the_learned_potential": {"cubic_cell_side_angstrom": 14.822, "positions_angstrom": {"Ge": [[6.646, 8.958, 4.015], [5.422, 0.115, 6.176], [9.599, 1.704, 7.093], [10.024, 10.812, 7.998], [13.932, 9.076, 4.504], [7.111, 11.026, 12.997], [12.653, 10.537, 10.684], [9.804, 11.449, 4.032], [13.058, 10.418, 6.434], [3.354, 0.429, 9.418], [13.259, 1.406, 14.624], [7.774, 7.664, 13.005], [5.029, 6.304, 6.233], [4.369, 6.819, 10.293], [9.109, 9.167, 4.453], [9.249, 2.272, 0.911], [1.109, 7.996, 10.393], [0.271, 12.744, 9.07], [1.354, 9.879, 3.542], [8.648, 9.067, 6.859], [14.015, 7.003, 13.124], [13.251, 0.414, 2.193], [9.078, 8.905, 11.352], [8.973, 6.807, 7.843], [8.692, 12.159, 9.703], [7.204, 14.079, 9.154], [0.997, 0.209, 8.639], [7.451, 1.507, 10.393]], "Sb": [[10.927, 11.587, 1.619], [5.611, 4.173, 2.645], [0.794, 14.431, 12.409], [11.95, 5.127, 0.775], [8.358, 7.926, 0.823], [12.968, 3.398, 7.827], [7.325, 12.401, 4.136], [5.523, 8.526, 1.361], [11.244, 0.52, 3.994], [1.798, 8.219, 7.306], [1.956, 6.254, 3.492], [1.001, 4.032, 11.17], [0.01, 9.925, 12.091], [1.627, 13.452, 0.185], [0.684, 3.336, 6.415], [14.349, 11.455, 0.095], [10.188, 6.717, 10.229], [6.162, 3.462, 13.542], [4.763, 12.959, 9.483], [3.296, 8.48, 4.715], [1.769, 11.988, 11.128], [4.626, 11.51, 2.12], [10.209, 7.049, 3.373], [8.556, 3.675, 5.53], [7.7, 14.807, 2.596], [3.376, 11.291, 14.256], [5.478, 3.431, 10.207], [0.782, 2.707, 13.825], [12.017, 9.016, 8.566], [5.233, 14.25, 1.188], [7.991, 14.366, 6.635], [10.822, 10.454, 12.647], [12.113, 0.859, 6.736], [11.201, 12.361, 6.107]], "Te": [[12.587, 12.948, 9.655], [10.635, 5.545, 6.178], [5.339, 13.064, 13.134], [14.51, 6.746, 5.597], [2.9, 5.712, 8.221], [3.653, 1.654, 11.693], [4.414, 2.14, 7.695], [11.346, 7.263, 13.849], [4.088, 6.009, 1.111], [7.055, 10.16, 10.154], [0.945, 0.542, 6.098], [7.938, 4.698, 0.657], [6.079, 9.318, 6.646], [0.62, 11.445, 6.815], [5.349, 8.665, 13.108], [12.574, 8.404, 2.372], [11.211, 2.97, 13.868], [4.288, 2.353, 0.547], [9.738, 2.472, 9.612], [8.066, 5.416, 11.679], [0.825, 1.372, 2.711], [7.062, 6.307, 4.163], [6.956, 5.029, 7.822], [13.469, 12.61, 2.726], [4.138, 12.754, 6.754], [3.409, 9.348, 9.634], [1.188, 9.226, 1.011], [10.536, 3.115, 3.205], [14.778, 5.14, 0.298], [2.392, 6.492, 12.267], [4.755, 0.888, 3.811], [13.398, 5.438, 11.055], [7.934, 10.816, 0.938], [2.274, 12.341, 3.511], [9.92, 14.118, 0.813], [14.068, 1.722, 9.9], [12.893, 14.098, 13.154], [3.506, 4.263, 4.768], [14.428, 3.627, 3.802], [9.457, 12.878, 12.095], [7.757, 1.195, 13.0]]}}, "structure_relaxed_by_dft": {"cubic_cell_side_angstrom": 14.925, "positions_angstrom": {"Ge": [[6.718, 8.972, 4.119], [5.515, 0.15, 6.211], [9.577, 1.671, 7.119], [10.157, 10.669, 8.176], [13.916, 9.195, 4.628], [7.142, 10.834, 13.115], [12.756, 10.519, 10.739], [9.944, 11.629, 4.169], [13.028, 10.556, 6.552], [3.373, 0.474, 9.422], [13.327, 1.425, 14.688], [8.008, 7.34, 13.194], [5.098, 6.337, 6.215], [4.419, 6.947, 10.362], [9.167, 9.312, 4.51], [9.231, 2.262, 0.805], [1.148, 8.072, 10.538], [0.264, 12.838, 9.125], [1.231, 10.018, 3.678], [8.784, 8.993, 6.919], [14.234, 6.96, 13.156], [13.337, 0.608, 2.191], [9.139, 8.804, 11.493], [9.158, 6.707, 7.837], [8.757, 12.115, 9.724], [7.311, 14.111, 9.19], [0.986, 0.24, 8.66], [7.451, 1.404, 10.439]], "Sb": [[11.075, 11.741, 1.725], [5.669, 4.21, 2.585], [0.839, 14.502, 12.49], [12.051, 5.228, 0.773], [8.85, 8.538, 0.739], [12.916, 3.447, 7.902], [7.422, 12.499, 3.915], [5.993, 8.835, 1.336], [11.278, 0.6, 3.917], [1.686, 8.278, 7.394], [2.237, 6.418, 3.426], [1.039, 3.949, 11.228], [0.034, 10.067, 12.222], [1.608, 13.44, 0.13], [0.595, 3.467, 6.579], [14.362, 11.53, 0.067], [10.375, 6.755, 10.215], [6.221, 3.44, 13.567], [4.823, 13.117, 9.479], [3.268, 8.733, 4.892], [1.79, 12.071, 11.156], [4.348, 11.558, 2.309], [10.125, 7.267, 3.145], [8.471, 3.639, 5.573], [7.554, 0.07, 2.478], [3.3, 11.161, 14.515], [5.496, 3.342, 10.197], [0.802, 2.698, 13.974], [12.328, 8.902, 8.631], [5.096, 14.163, 1.087], [8.095, 14.37, 6.653], [10.882, 10.493, 12.668], [12.135, 0.956, 6.695], [11.12, 12.48, 6.417]], "Te": [[12.713, 12.977, 9.837], [10.693, 5.37, 6.102], [5.335, 12.884, 13.282], [14.405, 6.931, 5.877], [3.015, 5.852, 8.219], [3.679, 1.606, 11.748], [4.41, 2.232, 7.694], [11.558, 7.326, 13.92], [4.219, 6.336, 1.288], [7.104, 10.156, 10.4], [0.916, 0.694, 6.096], [7.948, 4.702, 0.545], [6.173, 9.282, 6.76], [0.548, 11.464, 6.935], [5.542, 8.455, 13.213], [12.647, 8.605, 2.436], [11.3, 3.051, 13.967], [4.331, 2.504, 0.52], [9.759, 2.358, 9.654], [8.221, 5.25, 11.483], [0.759, 1.675, 2.772], [7.222, 6.342, 4.138], [7.001, 5.027, 7.843], [13.55, 12.905, 2.706], [4.18, 12.868, 6.767], [3.415, 9.454, 9.845], [1.144, 9.326, 1.117], [10.438, 3.16, 3.132], [14.919, 5.116, 0.347], [2.455, 6.413, 12.331], [4.85, 0.877, 3.815], [13.522, 5.353, 11.155], [7.836, 11.267, 1.22], [2.067, 12.523, 3.659], [10.007, 14.207, 0.783], [14.115, 1.696, 9.919], [13.021, 14.163, 13.275], [3.573, 4.299, 4.724], [14.542, 3.938, 3.935], [9.569, 12.907, 12.057], [7.729, 1.077, 13.066]]}}, "run_times": ["melt and quench on a learned NEP in LAMMPS, and an anneal on PET-MAD-S 1.6, 6 runs (97 to 103 atoms): 965 to 1,446 s each on 4 vCPUs (AMD EPYC).", "r²SCAN+rVV10 relaxation in VASP, 6 runs (97 to 103 atoms): 355 to 1,569 s each on 16 vCPUs (AMD EPYC, Intel Xeon).", "r²SCAN response to a field in VASP, with no result, 3 runs: 54 to 4,893 s each on 16 vCPUs (Intel Xeon).", "r²SCAN+rVV10 elastic constants in VASP, 6 runs (97 to 103 atoms): 533 to 1,162 s each on 16 vCPUs (AMD EPYC, Intel Xeon).", "HSE06 levels in VASP, 4 runs (97 to 103 atoms): 132 to 245 s each on 16 vCPUs (AMD EPYC, Intel Xeon).", "r²SCAN optical spectrum in VASP, 4 runs (97 to 103 atoms): 394 to 765 s each on 16 vCPUs (AMD EPYC, Intel Xeon).", "r²SCAN response to a field in VASP (97 atoms): 6,212 s on 16 vCPUs (AMD EPYC)."]}